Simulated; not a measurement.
{"formula": "RbKSiSe3", "space_group": "C2/m", "property": "band gap", "method": {"name": "HSE06, without phonons or spin–orbit coupling, but for the values that name the coupling", "program": "dft", "known_error": "In our tests on 150 semiconductors to which it gave 1 to 4 eV, HSE06 missed the measured gap by 0.3 eV on average, and was up to about 1 eV too narrow in ionic ones."}, "notes": ["Coordinates of k are in the reciprocal axes of the conventional cell."], "caution": "The crystal's structure or ground state is in some doubt; see the notes after the results.", "structure": {"cell": {"a": 13.442, "b": 6.993, "c": 9.598, "beta": 123}, "sites": [["Rb", "4i", 0.0865, 0, 0.3697], ["K", "4i", 0.3143, 0, 0.1857], ["Si", "4i", 0.3836, 0, 0.8193], ["Se", "4g", 0, 0.2525, 0], ["Se", "4i", 0.2061, 0, 0.785], ["Se", "4i", 0.3913, 0, 0.5939]], "relaxed_in": "r²SCAN+rVV10", "starting_structure": "a calculated one, made by putting other elements into a structure from the Materials Project or the Crystallography Open Database and relaxing it with the learned potential PET-OMat"}, "values": {"band_gap_eV": 2.88, "gap_type": "indirect", "valence_top_at": "Γ", "conduction_bottom_at": "zone-boundary point k = (1, 0, −0.5)", "least_direct_gap_eV": 3.02, "least_direct_gap_at": "zone-boundary point k = (1, 0, −0.5)", "band_gap_with_spin_orbit_eV": 2.88}, "ground_state": {"method": "r²SCAN+rVV10", "program": "dft", "energy_above_hull_meV_per_atom": 9, "band_gap_eV": 2.29, "magnetic_order": "none"}, "notes_on_the_results": {"notes": ["Spin–orbit coupling doesn't change the gap in r²SCAN on this structure, and so is taken not to change HSE06's.", "The remaining notes are on the crystal's structure and ground state.", "The crystal lies 9 meV per atom above another structure of this formula, one from OQMD in space group C2/m too but with its atoms arranged differently."]}, "run_times": {"this_property": ["HSE06 single point with band energies (12 atoms, 30 k-points, bands at 5 k-points): 25 s on 16 vCPUs (Intel Xeon).", "r²SCAN single point, 2 runs (12 atoms): 18 s (30 k-points) and 30 s (108 k-points) on 4 vCPUs (Intel Xeon).", "r²SCAN single point with band energies (12 atoms, 30 k-points, bands at 73 k-points): 14 s on 16 vCPUs (Intel Xeon).", "r²SCAN single point with band energies (12 atoms, 30 k-points, bands at 32 k-points): 33 s on 4 vCPUs (Intel Xeon).", "r²SCAN+SOC single point with band energies (12 atoms, 30 k-points, with a search for the band edges over many further k-points): 28 s on 16 vCPUs (Intel Xeon).", "Together these used 23 vCPU-minutes.", "Of these, the runs added for a study of the band edges with spin–orbit coupling (methods run: r²SCAN, r²SCAN+SOC) used 17 vCPU-minutes.", "A calculation may also rest on runs that weren't added for it."]}}